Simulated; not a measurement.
{"formula": "CaAu2GaGe", "space_group": "P4/nmm", "property": "Bader charges", "method": {"name": "r²SCAN, with Bader's analysis of the density", "program": "our DFT code", "known_error": "In our tests on over 100 crystals, our DFT code's and VASP's mean charges of an element differed by 0.01 e in the median, and by about 0.3 e at most, in perchlorates, where our DFT code's match a calculation with all the electrons."}, "notes": ["Sites are numbered by element in the order of the structure's list, and are given only where an element's atoms differ by 0.05 e or more.", "A Bader charge is not an oxidation state: in a salt it's usually smaller, and in an alloy it also counts how the atoms share the space.", "Our own script averages the atoms' charges, and gives any maximum of the density on a bond between two like atoms of a non-metal or metalloid to those atoms.", "Electrons between the atoms, as in an electride, count as an atom's unless the density has a maximum there.", "The values leave out spin–orbit coupling."], "values": {"mean_charges_e": {"Ca": 1.46, "Au": -0.97, "Ga": 0.41, "Ge": 0.07}, "charges_of_unlike_sites_e": {"Au1": -0.68, "Au2": -1.27}, "mean_basin_volumes_Å3": {"Ca": 14.4, "Au": 25.8, "Ga": 16.6, "Ge": 18.8}}, "structure": {"origin_choice": 2, "cell": {"a": 4.331, "c": 10.802}, "sites": [["Ca", "2c", 0.25, 0.25, 0.2432], ["Au", "2a", 0.75, 0.25, 0], ["Au", "2c", 0.25, 0.25, 0.6327], ["Ga", "2b", 0.75, 0.25, 0.5], ["Ge", "2c", 0.25, 0.25, 0.8635]], "relaxed_in": "r²SCAN", "starting_structure": "a calculated one from the Open Quantum Materials Database"}, "ground_state": {"method": "r²SCAN", "program": "our DFT code", "energy_above_hull_meV_per_atom": 20, "magnetic_order": "none"}, "run_times": {"this_property": ["Our DFT code, r²SCAN single point with Bader charges (10 atoms, 432 k-points): 28 s on 4 vCPUs (AMD EPYC)."]}}